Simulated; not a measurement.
{"formula": "SnTa2O6", "space_group": "C2/m", "property": "Seebeck coefficient against doping and temperature", "of": {"carriers": "electrons"}, "method": {"name": "Boltzmann equation at a constant relaxation time, on r²SCAN's bands with spin–orbit coupling", "program": "The DFT code and BoltzTraP2 26.3.1", "known_error": "In our only tests with gaps over 1 eV in r²SCAN, on three oxides and TiCoSb, whose gaps reach 2.2 eV, it fell short of all 14 measured coefficients, typically by a third."}, "notes": ["BoltzTraP2 interpolated the bands from 439 k-points that symmetry leaves distinct, and misses further points near the edges by about 1 meV.", "Each mass is that of one parabolic band with as many electrons and the same conductivity or Seebeck coefficient.", "The values without an axis are for grains of all orientations side by side. In so low a symmetry the axes are the conductivity's principal ones, which are found anew at each doping and temperature.", "While one sign of carrier conducts, the coefficient depends on how the relaxation time changes with energy, and not on its length. The second set of values has scattering in proportion to the density of states, which in doped crystals missed measurements by more, nearly always falling short, and sometimes had the wrong sign.", "Doping only moves the Fermi level in the static crystal's bands, which is crude at 10²¹ per cm³. Phonon drag and polarons are left out, and whether the crystal can be so doped or so heated isn't calculated.", "The remaining notes are on the crystal's structure and ground state.", "The gap in r²SCAN is typically 20 to 30% too narrow, by our tests."], "caution": "Some of these results are doubtful; see the notes after them.", "values": {"net_doping_per_cm3": [1e+18, 1e+19, 1e+20, 1e+21], "seebeck_coefficient_microvolt_per_K": {"300 K": [-585, -389, -205, -66], "600 K": [-691, -493, -299, -130], "900 K": [-751, -553, -357, -173]}, "seebeck_coefficient_with_scattering_by_density_of_states_microvolt_per_K": {"300 K": [-501, -305, -131, -21], "600 K": [-612, -414, -222, -58], "900 K": [-675, -477, -281, -99]}, "seebeck_coefficient_by_axis_microvolt_per_K": {"best conducting": {"300 K": [-587, -390, -206, -67], "600 K": [-691, -493, -299, -128], "900 K": [-748, -549, -352, -167]}, "second": {"300 K": [-582, -386, -202, -54], "600 K": [-679, -481, -286, -109], "900 K": [-736, -538, -341, -157]}, "third": {"300 K": [-580, -384, -205, -130], "600 K": [-759, -562, -373, -224], "900 K": [-839, -641, -445, -257]}}, "conductivity_over_relaxation_time_1e18_per_ohm_m_s": {"300 K": [0.023, 0.23, 2.2, 16], "600 K": [0.017, 0.17, 1.7, 13], "900 K": [0.013, 0.13, 1.3, 11]}, "conductivity_over_relaxation_time_by_axis_1e18_per_ohm_m_s": {"best conducting": {"300 K": [0.047, 0.46, 4.4, 33], "600 K": [0.036, 0.35, 3.4, 28], "900 K": [0.026, 0.26, 2.6, 22]}, "second": {"300 K": [0.02, 0.19, 1.8, 13], "600 K": [0.014, 0.14, 1.3, 10], "900 K": [0.0097, 0.097, 0.95, 7.6]}, "third": {"300 K": [0.0028, 0.027, 0.25, 2.0], "600 K": [0.0026, 0.026, 0.26, 2.7], "900 K": [0.0028, 0.028, 0.28, 3.0]}}, "fermi_level_above_the_conduction_band_bottom_eV": {"300 K": [-0.11, -0.05, 0.02, 0.14], "600 K": [-0.28, -0.17, -0.04, 0.11], "900 K": [-0.5, -0.32, -0.14, 0.07]}, "conductivity_mass_in_electron_masses": {"300 K": [1.2, 1.2, 1.3, 1.7], "600 K": [1.6, 1.6, 1.7, 2.1], "900 K": [2.2, 2.2, 2.2, 2.6]}, "seebeck_mass_in_electron_masses": {"300 K": [2.0, 2.1, 2.2, 2.3], "600 K": [2.3, 2.3, 2.3, 2.5], "900 K": [2.5, 2.5, 2.5, 2.5]}, "highest_power_factor_over_relaxation_time_1e10_W_per_m_K2_s": {"300 K": 10, "600 K": 23, "900 K": 32}, "doping_at_that_power_factor_per_cm3": {"300 K": 3e+20, "600 K": 6e+20, "900 K": 1e+21}, "seebeck_coefficient_at_that_power_factor_microvolt_per_K": {"300 K": -142, "600 K": -159, "900 K": -173}, "gap_of_these_bands_eV": 2.47}, "structure": {"cell": {"a": 9.992, "b": 3.847, "c": 7.475, "beta": 114.89}, "sites": [["Sn", "2a", 0, 0, 0], ["Ta", "4i", 0.1765, 0, 0.6187], ["O", "4i", 0.0126, 0, 0.6768], ["O", "4i", 0.3002, 0, 0.4361], ["O", "4i", 0.3273, 0, 0.8654]], "relaxed_in": "r²SCAN", "starting_structure": "a calculated one from the Open Quantum Materials Database"}, "ground_state": {"method": "r²SCAN", "program": "dft", "energy_above_hull_meV_per_atom": 108, "magnetic_order": "none"}, "notes_on_the_results": {"notes": ["The bands have a gap of 2.47 eV, against a gap of 2.50 eV without spin–orbit coupling.", "Within 0.3 eV of their bottom, the conduction bands have minima at the zone-boundary point k = (1, 0, −0.5) (one valley) and at a point near k = (1, 0.28, −0.5) (2 valleys, 0.21 eV higher). Here k is in the reciprocal axes of the conventional cell. Valleys with a barrier of under 15 meV between them count as one.", "The highest power factor is sought among the dopings of 10¹⁷ to 10²¹ per cm³ that give the coefficient the carriers' own sign, and leave the Fermi level within 0.5 eV of the gap. At 900 K it is still rising at one of those limits.", "The remaining notes are on the crystal's structure and ground state.", "The crystal lies 108 meV per atom above another structure of this formula, one from the Materials Project in space group C2/c."]}, "run_times": {"this_property": ["r²SCAN+SOC single point with band energies, 3 runs (9 atoms, 72 k-points): from 8 s (bands at 85 k-points) to 16 s (bands at 304 k-points) on 16 vCPUs, summing to 35 s.", "BoltzTraP2, band interpolation and Boltzmann transport (9 atoms, 5 bands, 439 irreducible k-points): 9 s on 4 vCPUs (AMD EPYC).", "BoltzTraP2, band interpolation and search for valleys (9 atoms, 5 bands, 439 irreducible k-points): 4 s on 4 vCPUs (AMD EPYC).", "Together these used 10 vCPU-minutes."]}}